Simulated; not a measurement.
{"formula": "La2MgIrO6", "space_group": "R-3", "property": "plasma frequency and Fermi velocity", "method": {"name": "r²SCAN", "program": "The DFT code and BoltzTraP2 26.3.1", "known_error": "In our tests on 28 metals, its plasma frequencies missed the measured ones by 13% in the median and were mostly too high, most of all in the magnets Fe and FeSn, at 1.7 and 2.6 times the measured."}, "notes": ["BoltzTraP2 interpolated the bands from 2313 irreducible k-points. The sums over the Fermi surface are at 300 K, without spin–orbit coupling, averaged over magnetic domains. The plasma frequency is Drude's, unscreened. All electrons are taken to have one mean free path λ, which isn't calculated. Correlations that make electrons heavier are left out.", "These are the figures of the magnetic order that is given, and can change much with that order.", "The remaining notes are on the crystal's structure and ground state.", "Without a U, r²SCAN can turn an insulating oxide or halide with moments into a metal.", "The magnetic orders were compared without spin–orbit coupling, which is strong on Ir, and can change which is lowest.", "r²SCAN can give a metal moments that are too large, or that the real one lacks, and can choose the wrong order."], "caution": "Some of these results are doubtful; see the notes after them.", "structure": {"cell": {"a": 5.669, "c": 13.288}, "sites": [["La", "6c", 0, 0, 0.2511], ["Mg", "3a", 0, 0, 0], ["Ir", "3b", 0, 0, 0.5], ["O", "18f", 0.0019, 0.4247, 0.2489]], "relaxed_in": "r²SCAN", "starting_structure": "a calculated one from the Alexandria database"}, "values": {"plasma_frequency_eV": 0.49, "rms_fermi_velocity_1e5_m_per_s": 0.87, "resistivity_times_mean_free_path_1e-16_ohm_m2": 191, "lowest_plasma_frequency_eV": 0.47, "highest_plasma_frequency_eV": 0.52, "resistivity_times_mean_free_path_along_best_axis_1e-16_ohm_m2": 171, "resistivity_times_mean_free_path_along_worst_axis_1e-16_ohm_m2": 202, "spin_polarisation_of_current_percent": -100}, "ground_state": {"method": "r²SCAN", "program": "dft", "energy_above_hull_meV_per_atom": 7, "magnetic_order": "ferromagnetic", "kind_of_order_is_decided_in_this_method": false}, "notes_on_the_results": {"notes": ["The plasma frequency is 0.47 eV in the ab plane and 0.52 along c, with a root mean square of 0.49.", "The resistivity times λ is 202 × 10⁻¹⁶ Ω m² in the ab plane and 171 along c, with a harmonic mean of 191.", "The mean plasma frequency is 0.01 eV for the majority spin and 0.49 eV for the minority spin, which add in squares. In these sums the two spins have 0.00 and 0.15 states per eV and atom. With one relaxation time, the current's spin polarisation is 100%, in favour of the minority spin.", "In this method it has few carriers, whose number rests on a slight overlap of the bands, so these figures are only rough.", "The remaining notes are on the crystal's structure and ground state.", "The crystal lies 7 meV per atom above another structure of this formula, one from the Materials Project in space group P2_1/c.", "The magnetic order is undecided, since the lowest states are too close to rank with confidence.", "A distortion to a lower symmetry strains the crystal by up to 1.0% and shifts atoms by up to 0.05 Å, which is averaged out in the structure that is given."]}, "run_times": {"this_property": ["r²SCAN single point with band energies, 7 runs (10 atoms, 9×9×9 k-mesh, spin-polarised): from 33 s (bands at 320 k-points) to 50 s (bands at 771 k-points) on 16 vCPUs (AMD EPYC), summing to 5.0 min.", "BoltzTraP2, band interpolation and Boltzmann transport, 3 runs (10 atoms, 5 bands): from 3 s (325 irreducible k-points) to 18 s (2,313 irreducible k-points) on 4 vCPUs (AMD EPYC), summing to 26 s.", "Together these used 81 vCPU-minutes."]}}